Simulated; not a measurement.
{"formula": "TaVO5", "space_group": "P2_1/c", "property": "point defect", "of": {"defect": "Mo on V's site", "site": ["V", "4e", 0.3457, 0.2424, 0.9076]}, "method": {"name": "HSE06 supercell at one k-point, with the atoms held where r²SCAN left them after a search in PBEsol, and corrected for its size", "program": "VASP 6.6.1, with our DFT code for the band gap and the permittivities, and pydefect 0.10.1 for the correction", "known_error": "Twenty donors' levels were 0.13 eV from measured ones on average, but the eight deeper than 0.1 eV were 0.3 off and the worst 1.2."}, "notes": ["Charges from +1 to −1 were calculated, in a supercell of 112 atoms whose images lie 11.1 Å apart. There, at one mean-value k-point, away from Γ, VASP relaxed eleven defect structures with PBEsol, and then, with r²SCAN, the best at each charge that the defect held. A relaxation stops, often at its first step in the second functional, once it is predicted to gain under 4 meV more in the first or 8 meV in the second, and that gain is counted. One that runs out of steps may have up to 50 meV left. The size correction (after Kumagai and Oba) uses a static permittivity of 25 to 44 by axis. Of two sites it is on the one that is lowest at a charge of +1, by 0.00 eV in PBEsol. Its other charges were started only there, and on another site its levels may differ.", "Only the nearest neighbours are listed, so longer bonds may be left out.", "In such a compound of Ta and V, HSE06's gap may be too wide as well as too narrow, and the levels' depths err with it.", "The remaining notes are on the crystal's structure and ground state.", "In our tests on thirteen oxides of pentavalent V, the gap in r²SCAN was from 13% narrower than the measured one to 30% wider, and more often wider."], "caution": "Some of these results are doubtful; see the notes after them.", "structure": {"cell": {"a": 13.778, "b": 5.53, "c": 13.901, "beta": 120.34}, "sites": [["Ta", "4e", 0.0587, 0.2472, 0.3578], ["Ta", "4e", 0.4413, 0.7486, 0.7991], ["V", "4e", 0.1544, 0.7406, 0.562], ["V", "4e", 0.3457, 0.2424, 0.9076], ["O", "4e", 0.0054, 0.5197, 0.2604], ["O", "4e", 0.0768, 0.7452, 0.1268], ["O", "4e", 0.1194, 0.5251, 0.9724], ["O", "4e", 0.128, 0.0237, 0.9925], ["O", "4e", 0.2045, 0.248, 0.3654], ["O", "4e", 0.2953, 0.7425, 0.1611], ["O", "4e", 0.3749, 0.522, 0.3669], ["O", "4e", 0.378, 0.0234, 0.3509], ["O", "4e", 0.423, 0.2371, 0.5499], ["O", "4e", 0.4971, 0.0192, 0.757]], "relaxed_in": "r²SCAN", "starting_structure": "a calculated one from the Materials Project"}, "values": {"host_band_gap_eV": 3.6, "stable_charges": null, "transition_levels": [{"charges": "+1/0", "above_valence_band_eV": null, "below_conduction_band_eV": null}]}, "ground_state": {"method": "r²SCAN", "program": "our DFT code", "energy_above_hull_meV_per_atom": 0, "magnetic_order": "none"}, "notes_on_the_results": {"notes": ["VASP then ran HSE06 on two of the defect's structures and on the perfect cell, with the atoms held. Those are the states that were stable in r²SCAN or might become so, with any other spin that lay lowest in PBEsol but that neither of the two could hold, and the hybrid hasn't tested any other charge. The valence-band top is the perfect cell's highest level, moved by r²SCAN's step from its k-point to the true top, and the gap of 3.6 eV is HSE06's by our DFT code. These values leave out spin–orbit coupling, which hardly changes the ground state's gap.", "The study in r²SCAN has these doubts. An electron traps itself beside it by 0.09 eV, and in the perfect crystal by 0.20 eV, so the defect hardly binds it, and the energy and levels at a charge of 0 aren't counted. The hybrid ran only on its structures, so a level beside a charge of 0 isn't settled here either.", "As the Fermi level rises through the gap, the defect's charge seems to go from +1 to 0. (+1/0) is shallow: no deeper state of its electron was found, and a hydrogen-like model with a calculated band mass of 0.77 free-electron masses binds it by roughly 0.011 eV. No negative state was found to be stable in the gap (but no starting structure put a second electron into the first one's distortion).", "Counting from the valence-band top, the study from r²SCAN's energies, in the same gap, has (+1/0) at 3.51 eV. That study's energy at a charge of 0 isn't plain r²SCAN's, whose self-interaction tends to spread a carrier. The trapped electron's energy is taken from its orbital, as calculated in the same structure without that carrier. Not all of that study's levels are settled.", "At a charge of +1, it has 4 O at 1.75 Å, where V had 4 O at 1.69 to 1.72 Å.", "Where Mo has a partly filled d or f shell, its levels are less sure, since its structures and spins come from semilocal functionals, and a hybrid too can misplace such a shell. At a charge of −1 the extra electrons spread widely from each of the search's usual starting structures that settled in PBEsol, whose conduction band lies too low. So four distorted starting structures were relaxed again at a k-point where that band lies 0.26 eV higher. None gave a settled structure with those electrons localised in the gap. A DX centre isn't ruled out."]}, "run_times": {"this_property": ["Our DFT code, HSE06 single point (56 atoms, 8 k-points): 3.6 min on 32 vCPUs (AMD EPYC).", "Our DFT code, r²SCAN single point with band energies (56 atoms, 30 k-points, bands at 4 k-points): 22 s on 16 vCPUs (AMD EPYC).", "Our DFT code, r²SCAN DFPT Γ-point phonons, permittivity and Born charges with their ground state (56 atoms, 16 k-points, further k-points of its own for the field's response): 8.1 min on 16 vCPUs (AMD EPYC).", "pydefect, finite-size charge corrections, 17 runs: 2 to 5 s each on 4 vCPUs, summing to 43 s.", "Its runs, timed or not, include those on the perfect crystal, and the semilocal search for the defect's structures."]}}